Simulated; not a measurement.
{"film": "amorphous sp²-bonded BN", "guest": "Bi", "method": "Plane-wave PAW DFT in our DFT code, at Γ, in fixed periodic cells with one added atom of the guest. Many starts were proposed by a learned potential, and r²SCAN found every structure here, with a cutoff of 330 eV, coarse grids and a held total spin. Energies are single points at those structures, with a free spin and the program's search for lower electronic states, in r²SCAN, r²SCAN+rVV10 and PBEsol at 570 eV, and in HSE06 and DD-PBE0 at 510 eV. (The cutoffs are smooth, and the program's warnings quote their upper ends, 10% higher.) Another method may prefer another site, spin or path than r²SCAN's. DD-PBE0 is PBE0 with 1/ε∞ of exact exchange, here 0.27. A full shell with a wide gap was tested for a magnetic state only in r²SCAN. There is no spin–orbit coupling, and no thermal or zero-point term. A cell's highest filled and lowest empty Kohn–Sham levels are given where they lie at the guest, shifted for its images, which can put them outside the gap.", "cells": "The film is modelled by 5 periodic cells, with no surface, which were chosen from 12 for a low energy and a wide gap. Each was built from chosen groups, with no dangling bond, by Wooten, Winer and Weaire's bond switching on our own rough springs, at a chosen 2.1 g/cm³, so its chemistry is assumed, and a deposited film has more defects. The learned potential PET-MAD-S 1.6 then relaxed each, with or without a brief anneal, and kept whichever of 20 or more local disturbances lowered it, and r²SCAN+rVV10 relaxed it to zero stress. This record uses 3 of them.", "check_against_measurements": "We found no measured energy of solution or charge level to check these against. Ten ions' bonds in silica, two silicate glasses and As₂Se₃ were a mean of 3.7% from those in X-ray absorption, and mostly too long, which missed our mark of 3%. The measured ions have compensating charges nearby, which these lack, and six are in a glass of another composition.", "known_errors": "Cells scatter by a median 0.14 eV, and in 10 trials another seed's first search moved the stablest energy by a mean of 0.15 eV (each about 6% of a typical one), and at worst by 0.65 eV. In cells four times as large, 9 energies at charge +1 moved by a mean of 0.02 eV (about 1%), 16 at +2 by 0.10 eV (2%), and 10 at higher charges by 0.25 eV (5%), and at worst by 0.53 eV. About a tenth of charged sites have a potential that is centred away from the guest, and can be further off. VASP's r²SCAN, at the same structures, differed from 21 energies of solution by a mean of 0.04 eV (1.5%). A search twice as hard found a site over 0.1 eV lower for 16 of 81 charges, and ended that much higher for 3. Real films have rarer and deeper sites, and other defects, than a few small cells do, and their density may differ.", "film_alone": {"atoms_in_a_cell": {"B": 66, "N": 66}, "density_g_per_cm3": 2.14, "r²SCAN_permittivity_at_Γ_as_a_median_of_three_cells": {"static": 5.74, "optical": 3.69}, "gap_at_Γ_eV": {"r²SCAN": 2.53, "r²SCAN+rVV10": 2.5, "PBEsol": 1.99, "HSE06": 3.39, "DD-PBE0": 4.33}, "flaws_summed_over_these_cells": {"B with 4 bonds": 2}}, "definitions": "An energy of solution is that of moving one atom from its own crystal (rhombohedral Bi, relaxed in each semilocal method on a dense mesh), or from the vacuum, to the lowest site found in a cell. Any electrons go to or from the middle of that method's gap. A real contact sets another Fermi level, and each eV higher adds the charge × 1 eV, so a negative energy needn't mean that the metal dissolves. A charge is the whole cell's, and needn't be the guest's oxidation state. Its images are corrected by Kumagai and Oba's scheme. Charges from −1 to +3 were tried. A learned potential relaxed over 100 starts in a cell, in its voids and its bonds, and at each charge r²SCAN relaxed the lowest few and some others. In cell 1 r²SCAN also started from low sites found there for Sb. In cell 2 r²SCAN also started from low sites found there for Pb. The guest replaces no atom, so a slow reaction with the film could end lower. A charge has values only if r²SCAN leaves no loose electron, hole or spin in the film in at least half of the cells, though the film's own bonds may take up or give a pair of electrons. A level under 0 or over the gap lies in a band. Two of the film's atoms count as bonded up to 0.33 Å over their covalent radii's sum, unless both are Si, Ge, B or P and they share two or more N, O or C neighbours. A bond is listed as broken or made only if their distance also changes by over 0.5 Å, and a metal's contacts with metals, Si or Ge aren't listed.", "stablest_charge_at_mid-gap": {"r²SCAN": "0", "r²SCAN+rVV10": "0", "PBEsol": "0", "HSE06": "0", "DD-PBE0": "0"}, "its_mean_energy_of_solution_eV": {"from_its_crystal": {"r²SCAN": 1.11, "r²SCAN+rVV10": 0.87, "PBEsol": 1.0}, "from_the_free_atom": {"r²SCAN": -1.17, "r²SCAN+rVV10": -1.68, "PBEsol": -1.9, "HSE06": -1.18, "DD-PBE0": -1.19}}, "references'_moments_μB": {"the_free_atom": 3.0}, "mean_charge_levels_over_the_valence_edge_eV": {"r²SCAN": {"+3/+2": -0.41, "+2/+1": 0.48, "+1/0": 1.03, "0/−1": 1.69}, "r²SCAN+rVV10": {"+3/+2": -0.41, "+2/+1": 0.48, "+1/0": 1.03, "0/−1": 1.67}, "PBEsol": {"+3/+2": -0.26, "+2/+1": 0.27, "+1/0": 0.8, "0/−1": 1.44}, "HSE06": {"+3/+2": 0.21, "+2/+1": 1.0, "+1/0": 1.58, "0/−1": 2.31}, "DD-PBE0": {"+3/+2": 0.68, "+2/+1": 1.48, "+1/0": 2.07, "0/−1": 2.8}}, "methods_agree_on": {"the_stablest_charge": true, "the_sign_from_its_crystal": true, "the_sign_from_the_free_atom": true}, "by_charge": {"−1": {"mean_from_its_crystal_eV": {"r²SCAN": 1.54, "r²SCAN+rVV10": 1.29, "PBEsol": 1.44}, "mean_from_the_free_atom_eV": {"r²SCAN": -0.74, "r²SCAN+rVV10": -1.26, "PBEsol": -1.46, "HSE06": -0.57, "DD-PBE0": -0.56}, "r²SCAN_lowest_sites": {"cell 1": {"from_its_crystal_eV": 0.56, "charge_correction_in_that_eV": 0.27, "film's_bonds_changed": {"broken": {"B–N": 1}, "made": {"B–N": 2}}, "neighbours_Å": "B 2.23, N 2.41", "guest's_Bader_charge_e": 0.21, "cell's_moment_μB": 0, "highest_filled_level": {"over_the_film's_valence_edge_eV": 2.12, "share_on_the_guest": 0.55}, "atoms_within_3.6_Å_of_the_guest_xyz": "B -0.04 -2.14 0.63; N 1.89 -1.12 -0.99; B 1.89 -0.34 -2.24; N -1.79 -0.40 2.42; B -0.80 -1.42 2.70; B -1.44 0.99 2.63; N 0.79 -3.10 -0.10; B 1.67 -2.55 -1.07; N -0.70 -2.61 1.82; B 3.17 -1.02 0.06; N 3.22 0.06 1.19; N -2.20 1.93 1.85; N 0.98 -0.50 -3.38"}, "cell 2": {"from_its_crystal_eV": 3.1, "charge_correction_in_that_eV": 0.25, "film's_bonds_changed": {"broken": {"B–N": 3}, "made": {"B–N": 4}}, "neighbours_Å": "N 2.37, B 2.64, B 2.80", "guest's_Bader_charge_e": 0.2, "cell's_moment_μB": 0, "highest_filled_level": {"over_the_film's_valence_edge_eV": 2.12, "share_on_the_guest": 0.47}, "atoms_within_3.6_Å_of_the_guest_xyz": "N 1.47 -0.71 1.71; B 0.18 -0.78 2.48; B 1.41 2.22 0.19; B -0.98 1.97 -1.72; N -1.64 0.78 -2.29; B 2.43 0.37 1.68; N 0.18 -0.85 -3.05; N 2.38 1.81 1.37; N -1.75 2.71 -0.77; B -0.75 0.23 -3.31; N 0.27 2.46 -2.36; N 0.11 -3.39 0.55; N -0.26 0.23 3.42; B 2.30 -1.93 1.74; B -0.67 -2.98 1.66; B -0.38 1.64 3.10; N -0.23 -2.18 2.78; N 2.36 2.48 -0.95; N 0.37 3.53 0.36"}, "cell 3": {"from_its_crystal_eV": 0.96, "charge_correction_in_that_eV": 0.22, "film's_bonds_changed": {"broken": {"B–N": 7}, "made": {"B–N": 10, "B–B": 1}}, "neighbours_Å": "N 2.19", "guest's_Bader_charge_e": 0.63, "cell's_moment_μB": 2.0, "guest's_Hirshfeld_moment_μB": 1.44, "highest_filled_level": {"over_the_film's_valence_edge_eV": 1.38, "share_on_the_guest": 0.57}, "lowest_empty_level": {"over_the_film's_valence_edge_eV": 2.32, "share_on_the_guest": 0.48}, "atoms_within_3.6_Å_of_the_guest_xyz": "N -0.57 0.88 -1.92; B 0.10 2.02 -2.41; B -0.94 0.11 -3.10; N 0.96 0.95 2.96; N 0.40 -3.28 -0.34; B -0.48 1.25 3.06; B 0.00 3.04 1.49; N -0.54 -1.28 -3.08; N -0.96 2.35 2.33; N 1.69 -2.06 -2.30; N -0.32 3.56 0.21"}}}, "0": {"mean_from_its_crystal_eV": {"r²SCAN": 1.11, "r²SCAN+rVV10": 0.87, "PBEsol": 1.0}, "mean_from_the_free_atom_eV": {"r²SCAN": -1.17, "r²SCAN+rVV10": -1.68, "PBEsol": -1.9, "HSE06": -1.18, "DD-PBE0": -1.19}, "r²SCAN_lowest_sites": {"cell 1": {"from_its_crystal_eV": 0.07, "film's_bonds_changed": {"broken": {"B–N": 1}, "made": {"B–N": 2}}, "neighbours_Å": "B 2.30, N 2.33", "guest's_Bader_charge_e": 0.65, "cell's_moment_μB": 1.0, "guest's_Hirshfeld_moment_μB": 0.72, "highest_filled_level": {"over_the_film's_valence_edge_eV": 0.15, "share_on_the_guest": 0.56}, "lowest_empty_level": {"over_the_film's_valence_edge_eV": 1.51, "share_on_the_guest": 0.55}, "atoms_within_3.6_Å_of_the_guest_xyz": "B -0.11 -2.20 0.66; N 1.76 -1.14 -1.01; B 1.79 -0.35 -2.28; N -1.91 -0.43 2.42; N 0.66 -3.12 -0.14; B 1.55 -2.57 -1.10; B -0.94 -1.44 2.73; B -1.58 0.97 2.65; B 3.06 -1.04 0.07; N 3.03 0.04 1.19; N -0.78 -2.62 1.83; N 0.83 -0.50 -3.37; N -2.31 1.91 1.84; N 2.62 0.83 -2.22"}, "cell 2": {"from_its_crystal_eV": 2.26, "film's_bonds_changed": {"broken": {"B–N": 3}, "made": {"B–N": 4}}, "neighbours_Å": "N 2.55, B 2.56, N 2.62", "guest's_Bader_charge_e": 0.39, "cell's_moment_μB": 1.0, "guest's_Hirshfeld_moment_μB": 0.69, "highest_filled_level": {"over_the_film's_valence_edge_eV": 1.02, "share_on_the_guest": 0.56}, "atoms_within_3.6_Å_of_the_guest_xyz": "N 1.71 -0.47 1.84; B -0.53 2.09 -1.39; N -1.28 0.97 -2.06; N 0.53 -0.58 -2.82; B 0.63 -0.63 2.81; B -0.40 0.48 -3.11; N -1.39 2.93 -0.56; B 2.69 0.61 1.81; N 0.46 -3.19 0.81; B 1.89 2.70 0.41; B -2.72 0.67 -1.91; B -0.30 -2.78 1.93; N 0.65 2.67 -2.14; B -0.15 -3.52 -0.42"}, "cell 3": {"from_its_crystal_eV": 1.01, "film's_bonds_changed": {"broken": {"B–N": 7}, "made": {"B–N": 10, "B–B": 1}}, "neighbours_Å": "N 2.16, N 2.67", "guest's_Bader_charge_e": 1.11, "cell's_moment_μB": 1.0, "guest's_Hirshfeld_moment_μB": 0.75, "lowest_empty_level": {"over_the_film's_valence_edge_eV": 0.91, "share_on_the_guest": 0.61}, "atoms_within_3.6_Å_of_the_guest_xyz": "N -0.39 1.15 -1.78; N 0.57 -2.60 -0.21; B -0.74 0.40 -2.99; N -0.29 -0.99 -2.95; B 0.32 2.29 -2.26; B -0.78 -3.18 -0.05; N 1.97 -1.57 -2.16; B 1.43 -2.69 -1.39; B 1.60 -2.81 0.90; N 1.22 1.23 3.05; B -0.23 1.50 3.18; B 1.17 -0.99 -3.17"}}}, "+1": {"mean_from_its_crystal_eV": {"r²SCAN": 1.34, "r²SCAN+rVV10": 1.09, "PBEsol": 1.2}, "mean_from_the_free_atom_eV": {"r²SCAN": -0.94, "r²SCAN+rVV10": -1.45, "PBEsol": -1.7, "HSE06": -1.07, "DD-PBE0": -1.09}, "r²SCAN_lowest_sites": {"cell 1": {"charge_correction_in_that_eV": 0.29, "film's_bonds_changed": {"broken": {"B–N": 2}, "made": {"B–N": 2}}, "neighbours_Å": "N 2.15, B 2.35, N 2.44", "guest's_Bader_charge_e": 1.11, "cell's_moment_μB": 0, "lowest_empty_level": {"over_the_film's_valence_edge_eV": 1.18, "share_on_the_guest": 0.44}, "atoms_within_3.6_Å_of_the_guest_xyz": "N 0.69 -1.14 -1.69; B -0.53 -2.26 0.40; N 2.29 -0.10 0.85; B 2.76 -1.18 -0.12; B 0.92 -0.36 -2.87; B 0.81 -2.54 -1.60; B -1.66 -1.48 2.28; N 0.13 -3.15 -0.48; B -2.30 0.93 2.14; B 2.94 1.24 0.74; B 2.80 0.57 -1.64; N -2.63 -0.48 1.95; N -1.43 -2.66 1.39; N 1.84 0.76 -2.72; N 2.90 1.64 -0.66; B 2.83 -1.11 1.74; N -0.66 -1.15 3.26; N -1.22 1.33 3.03"}, "cell 2": {"from_its_crystal_eV": 1.54, "charge_correction_in_that_eV": 0.13, "film's_bonds_changed": {"broken": {"B–N": 2}, "made": {"B–N": 2}}, "neighbours_Å": "N 2.24, N 2.45, B 2.62", "guest's_Bader_charge_e": 0.76, "cell's_moment_μB": 0, "highest_filled_level": {"over_the_film's_valence_edge_eV": 1.11, "share_on_the_guest": 0.49}, "atoms_within_3.6_Å_of_the_guest_xyz": "N -0.54 -2.07 0.66; N -0.59 0.64 2.28; B -1.62 1.39 1.53; N 0.66 -0.49 -2.71; B 0.61 -2.87 0.78; N 1.65 -2.54 -0.18; B -0.18 -1.70 -2.70; B -0.02 0.72 -3.17; B 2.13 -0.46 -2.44; B 0.56 0.76 3.17; N -2.90 0.67 1.49; B 1.83 2.25 1.71; B -1.74 -2.71 0.98; B -2.74 -0.75 1.82; B -0.94 -0.43 3.25; N -1.44 0.79 -2.99; B 1.67 -2.55 -1.58; N -1.43 2.82 1.37; N 3.18 -0.83 1.11; B 3.40 0.50 0.53; B 2.83 -2.06 0.52; N 1.04 3.23 0.98; B -2.24 -0.37 -2.73"}, "cell 3": {"from_its_crystal_eV": 1.62, "charge_correction_in_that_eV": 0.23, "film's_bonds_changed": {"broken": {"B–N": 2}, "made": {"B–N": 3}}, "neighbours_Å": "N 2.31, N 2.36", "guest's_Bader_charge_e": 0.65, "cell's_moment_μB": 0, "highest_filled_level": {"over_the_film's_valence_edge_eV": 0.68, "share_on_the_guest": 0.63}, "atoms_within_3.6_Å_of_the_guest_xyz": "N -0.22 2.24 0.53; N 0.94 1.57 -1.48; B 0.42 2.67 -0.59; B 2.38 1.57 -1.07; B -1.05 2.56 1.60; N 0.61 -3.29 -0.75; B 0.60 1.74 -2.96; N -1.76 -1.28 2.74; B -0.79 -3.43 -0.40"}}}, "+2": {"mean_from_its_crystal_eV": {"r²SCAN": 2.13, "r²SCAN+rVV10": 1.86, "PBEsol": 1.93}, "mean_from_the_free_atom_eV": {"r²SCAN+rVV10": -0.68, "PBEsol": -0.97, "HSE06": -0.37, "DD-PBE0": -0.4}, "r²SCAN_lowest_sites": {"cell 1": {"from_its_crystal_eV": 2.12, "charge_correction_in_that_eV": 1.08, "film's_bonds_changed": {"broken": {"B–N": 1}, "made": {"B–N": 1}}, "neighbours_Å": "N 2.15, N 2.32, B 2.86", "guest's_Bader_charge_e": 1.22, "cell's_moment_μB": 1.0, "guest's_Hirshfeld_moment_μB": 0.51}, "cell 2": {"from_its_crystal_eV": 1.81, "charge_correction_in_that_eV": 0.83, "film's_bonds_changed": {"broken": {"B–N": 2}, "made": {"B–N": 2}}, "neighbours_Å": "N 2.17, N 2.45", "guest's_Bader_charge_e": 1.21, "cell's_moment_μB": 1.0, "guest's_Hirshfeld_moment_μB": 0.64, "highest_filled_level": {"over_the_film's_valence_edge_eV": -0.49, "share_on_the_guest": 0.51}, "lowest_empty_level": {"over_the_film's_valence_edge_eV": 0.83, "share_on_the_guest": 0.51}}, "cell 3": {"charge_correction_in_that_eV": 1.09, "film's_bonds_changed": {"broken": {"B–N": 2}, "made": {"B–N": 3}}, "neighbours_Å": "N 2.24, N 2.28", "guest's_Bader_charge_e": 1.18, "cell's_moment_μB": 1.0, "guest's_Hirshfeld_moment_μB": 0.75, "lowest_empty_level": {"over_the_film's_valence_edge_eV": 0.08, "share_on_the_guest": 0.63}, "atoms_within_3.6_Å_of_the_guest_xyz": "N -0.07 2.11 0.74; N 1.14 1.51 -1.26; B 0.64 2.63 -0.34; B 2.60 1.60 -0.89; B -0.88 2.53 1.82; B 0.80 1.74 -2.77; N 0.79 -3.29 -0.52; B -0.61 -3.42 -0.16; N -1.68 -2.90 -1.00"}}}, "+3": {"mean_from_its_crystal_eV": {"r²SCAN": 3.8, "r²SCAN+rVV10": 3.52, "PBEsol": 3.18}, "mean_from_the_free_atom_eV": {"r²SCAN": 1.52, "r²SCAN+rVV10": 0.98, "PBEsol": 0.28, "HSE06": 1.11, "DD-PBE0": 1.08}, "r²SCAN_lowest_sites": {"cell 1": {"from_its_crystal_eV": 3.95, "charge_correction_in_that_eV": 2.07, "film's_bonds_changed": {"broken": {"B–N": 2}, "made": {"B–N": 3}}, "neighbours_Å": "N 2.20, N 2.31, N 2.53, N 2.55, N 2.63", "guest's_Bader_charge_e": 1.77, "cell's_moment_μB": 0, "atoms_within_3.6_Å_of_the_guest_xyz": "N -0.24 0.98 -1.96; N -1.24 -1.43 -1.32; N 1.33 -1.39 -1.64; N -1.11 2.29 -0.05; N -0.96 -2.24 0.98; B -0.41 2.25 -1.38; B -0.03 -1.94 -2.06; B -1.48 -2.54 -0.35; N -1.87 -0.29 2.41; N -3.04 0.53 0.24; B -2.15 -0.76 -2.28; B -2.56 1.96 0.14; B -1.73 -1.74 2.11; B 2.16 -0.32 -2.48; B 2.11 -2.34 1.42; B -3.10 -0.06 1.55; B -0.57 0.67 -3.37; N 2.62 -1.14 2.02; B 2.05 -2.69 -1.19"}, "cell 2": {"from_its_crystal_eV": 3.61, "charge_correction_in_that_eV": 2.05, "film's_bonds_changed": {"broken": {"B–N": 2}, "made": {"B–N": 2}}, "neighbours_Å": "N 2.13, N 2.44, N 2.47, N 2.75", "guest's_Bader_charge_e": 1.67, "cell's_moment_μB": 0, "lowest_empty_level": {"over_the_film's_valence_edge_eV": -0.63, "share_on_the_guest": 0.48}, "atoms_within_3.6_Å_of_the_guest_xyz": "N -0.70 -1.90 0.67; N -0.48 0.80 2.26; N 1.50 -1.95 -0.04; N 0.71 -0.24 -2.64; B 0.51 -2.58 0.87; B -1.56 1.67 1.73; B -0.16 -1.44 -2.67; B 1.64 -2.21 -1.50; N -1.33 1.11 -2.69; B 0.05 1.01 -3.04; B 2.19 -0.21 -2.42; N -2.79 0.90 1.55; B 2.78 -1.73 0.63; B -1.88 -2.52 1.12; B -2.17 -0.06 -2.59; B -2.72 -0.52 1.94; B 0.66 0.97 3.20; B -0.85 -0.21 3.30; N 3.17 -0.53 1.22; N 0.48 -2.66 -2.25; N -1.57 -1.32 -2.91; B 1.87 2.51 1.74; B 3.47 0.76 0.57"}, "cell 3": {"from_its_crystal_eV": 3.85, "charge_correction_in_that_eV": 2.3, "film's_bonds_changed": {"broken": {"B–N": 1}, "made": {"B–N": 2}}, "neighbours_Å": "N 2.13, N 2.43, N 2.52, N 2.52", "guest's_Bader_charge_e": 1.71, "cell's_moment_μB": 0, "atoms_within_3.6_Å_of_the_guest_xyz": "N 1.25 1.18 1.25; N -1.05 1.08 1.90; N -0.53 2.22 -1.06; N 2.38 0.35 -0.75; B 0.44 1.40 2.34; B 2.30 1.55 0.29; B 0.92 2.34 -1.48; N -1.14 0.57 -2.80; B -2.52 -1.65 0.68; B -1.52 1.74 -2.07; B 2.13 0.55 -2.22; N -2.92 -0.34 1.19; B -2.13 0.10 2.37; N 1.18 1.56 -2.66; N -1.64 -2.62 1.33; B -1.73 2.36 1.66; N 2.01 2.78 -0.59; N -2.86 -2.05 -0.70"}}}}, "doubts": ["Some of these results are doubtful; see the notes after them."], "notes_on_the_results": {"doubts": ["At charge −1 in cell 1, the guest binds to or undoes a flaw of the cell's own (B with 4 bonds), which may hold some of the charge, and may be rarer in a real film.", "At charge −1 in cell 1, the film is close to its structure at another charge, which ends 0.24 eV lower in r²SCAN once the guest is taken out, and that gain isn't counted here either.", "At charge −1 in cell 2, the charge may only just stay at the guest, as it didn't in the search's first look, which can have been at another site.", "At charge −1 in cell 2, the film ends 2.98 eV lower in r²SCAN once the guest is taken out again, and that gain isn't counted.", "At charge −1 in cell 3, the film ends 3.69 eV lower in r²SCAN once the guest is taken out again, and that gain isn't counted.", "At charge 0 in cell 1, the guest binds to or undoes a flaw of the cell's own (B with 4 bonds), which may hold some of the charge, and may be rarer in a real film.", "At charge 0 in cell 1, the film is close to its structure at another charge, which ends 0.24 eV lower in r²SCAN once the guest is taken out, and that gain isn't counted here either.", "At charge 0 in cell 2, the film ends 2.98 eV lower in r²SCAN once the guest is taken out again, and that gain isn't counted.", "At charge 0 in cell 3, the charge may only just stay at the guest, as it didn't in the search's first look, which can have been at another site.", "At charge 0 in cell 3, the film ends 3.69 eV lower in r²SCAN once the guest is taken out again, and that gain isn't counted.", "At charge +1 in cell 1, the guest binds to or undoes a flaw of the cell's own (B with 4 bonds), which may hold some of the charge, and may be rarer in a real film.", "At charge +1 in cell 1, the film ends 0.24 eV lower in r²SCAN once the guest is taken out again, and that gain isn't counted.", "At charge +1 in cell 2, the film ends 2.57 eV lower in r²SCAN once the guest is taken out again, and that gain isn't counted.", "At charge +1 in cell 3, a site that was lower only by the film's own settling was passed over.", "At charge +1 in cell 3, the film ends 1.39 eV lower in r²SCAN once the guest is taken out again, and that gain isn't counted.", "At charge +2 in cell 2, the film ends 2.57 eV lower in r²SCAN once the guest is taken out again, and that gain isn't counted.", "At charge +2 in cell 3, a site that was lower only by the film's own settling was passed over.", "At charge +2 in cell 3, the film ends 1.39 eV lower in r²SCAN once the guest is taken out again, and that gain isn't counted.", "At charge +3 in cell 2, the film ends 2.57 eV lower in r²SCAN once the guest is taken out again, and that gain isn't counted.", "At charge +3 in cell 3, a site that was lower only by the film's own settling was passed over."]}, "run_times": ["the guest's starting places, by geometry alone, 3 runs: 12 to 25 s each on 4 vCPUs (AMD EPYC 9755).", "relaxations with a learned potential, and not DFT, 30 runs (133 atoms): 4 to 32 s each on one shared H100.", "relaxations at each charge, in r²SCAN at the searches' cutoff, in our DFT code, 3 runs (133 atoms): 187 to 298 s each on one H100.", "relaxations at each charge, in r²SCAN at the searches' cutoff, in our DFT code, 12 runs (133 atoms): 78 to 2,907 s each on 4 vCPUs (AMD EPYC 9755).", "single points in r²SCAN, then r²SCAN+rVV10, then PBEsol, with the search for lower states, in our DFT code, 18 runs (132 to 133 atoms): 33 to 369 s each on 8 vCPUs (AMD EPYC, AMD EPYC 9755).", "single points in HSE06, then DD-PBE0, with the search for lower states, in our DFT code, 3 runs (132 atoms): 12 to 15 s each on one H200.", "relaxations of the film with the guest taken out, in r²SCAN at the searches' cutoff, in our DFT code, 14 runs (132 atoms): 58 to 1,830 s each on 4 vCPUs (AMD EPYC 9755).", "single points in r²SCAN, with the search for lower states, in our DFT code, 14 runs (132 atoms): 30 to 294 s each on 8 vCPUs (AMD EPYC 9755).", "single points in HSE06, then DD-PBE0, with the search for lower states, in our DFT code, 15 runs (133 atoms): 13 to 35 s each on one H100.", "the free atom in r²SCAN, in our DFT code (1 atoms): 50 s on 8 vCPUs (AMD EPYC).", "the free atom in r²SCAN+rVV10, in our DFT code (1 atoms): 84 s on 8 vCPUs (AMD EPYC).", "the free atom in PBEsol, in our DFT code (1 atoms): 26 s on 8 vCPUs (AMD EPYC).", "the free atom in HSE06, in our DFT code (1 atoms): 40 s on 8 vCPUs (AMD EPYC).", "the free atom in DD-PBE0, in our DFT code (1 atoms): 52 s on 8 vCPUs (AMD EPYC 9755).", "the guest's own crystal, relaxed in r²SCAN, in our DFT code (2 atoms): 26 s on 8 vCPUs (AMD EPYC).", "the guest's own crystal, relaxed in r²SCAN+rVV10, in our DFT code (2 atoms): 35 s on 8 vCPUs (AMD EPYC).", "the guest's own crystal, relaxed in PBEsol, in our DFT code (2 atoms): 16 s on 8 vCPUs (AMD EPYC)."]}